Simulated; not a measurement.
{"formula": "Ca2Si", "space_group": "Fm-3m", "property": "orbital make-up of the electronic states", "method": {"name": "r²SCAN, with Löwdin's projections of the states", "program": "our DFT code", "known_error": "In our tests on 61 crystals, our DFT code and VASP agreed within 0.05 eV on a centre and 1 point on a share nine times in ten, but another choice of orbitals often changes a share by 10 to 60% of itself, and typically moves a centre by 0.1 eV, or by 0.3 for an early metal's d and 0.7 for a metal's p."}, "notes": ["Our DFT code projects the states on free atoms' orbitals, made orthogonal by Löwdin's method, and our own script averages over energy, so counts and shares are approximate.", "A shell's centre is the mean energy of the middle 80% of its filled states, over all its element's atoms, and its marks are the means around their 10% and 90% points. Its count includes its share of the bonds, so a formally empty shell has one too.", "Energies are from the valence-band top, and states are counted down to −17 eV. A shell may have gaps between its marks, so its centre is a mean and needn't be a level. Weight in a distant band can pull a mark far out, and the centre too.", "The shares of the highest filled and the lowest empty state are means over any states that are degenerate with them. Those within 0.3 eV can differ, since a flatter band nearby can outweigh that state.", "The rest of the states lies in shells that aren't named, such as most elements' outer s, or in no orbital, as between the atoms. Most metals' empty p shells aren't projected on, so their neighbours' counts and shares take in part of that weight.", "The empty d shell of Ca is projected on for the shares, and not for the counts.", "The d shell of Ca is wide enough to take in part of the neighbours' states, so its weight in the filled states can be too high."], "values": {"filled_shells": {"Si 3p": {"electrons_per_atom": 4.5, "centre_eV": -0.54, "lower_mark_eV": -1.6, "upper_mark_eV": -0.1}}, "shares_within_0.3_eV_of_the_valence_band_top_percent": {"Si 3p": 70, "Ca 3d": 26, "the rest": 4}, "shares_within_0.3_eV_of_the_conduction_band_bottom_percent": {"Ca 3d": 71, "Si 3p": 3, "the rest": 26}, "shares_of_the_highest_filled_state_percent": {"Si 3p": 79, "Ca 3d": 17, "the rest": 4}, "shares_of_the_lowest_empty_state_percent": {"Ca 3d": 67, "the rest": 33}}, "structure": {"cell": {"a": 7.16}, "sites": [["Ca", "8c", 0.25, 0.25, 0.25], ["Si", "4a", 0, 0, 0]], "relaxed_in": "r²SCAN", "starting_structure": "a calculated one from the Materials Project"}, "ground_state": {"method": "r²SCAN", "program": "our DFT code", "energy_above_hull_meV_per_atom": 0, "magnetic_order": "none"}, "notes_on_the_results": {"notes": ["The remaining notes are on the crystal's structure and ground state.", "At its size, the gap in r²SCAN is typically 20 to 40% too narrow, by our tests, and can be under half the real one."]}, "run_times": {"this_property": ["Our DFT code, r²SCAN single point with density of states, 2 runs (3 atoms, 7×7×7 k-mesh, 14×14×14 k-mesh for the density of states): 6 to 7 s each on 4 vCPUs (AMD EPYC).", "Of these, the runs added for the analysis of the shells (methods run: r²SCAN) used 24 vCPU-seconds.", "Of these, the runs added for the analysis of the band edges (methods run: r²SCAN) used 28 vCPU-seconds.", "A calculation may also rest on runs that weren't added for it."]}}